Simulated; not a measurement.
{"formula": "SrCo3(CO3)4", "space_group": "R3", "property": "band gap", "method": {"name": "HSE06, without phonons or spin–orbit coupling", "program": "dft", "known_error": "In our tests on 44 magnetic insulators of 3d metals, HSE06 missed the measured gap, mostly an edge of absorption, by 0.7 eV on average, and was usually too wide."}, "notes": ["The least direct gap is taken within one spin.", "Excitations within a partly filled d shell can absorb light far below this gap.", "Coordinates of k are in the reciprocal axes of the conventional cell.", "The remaining notes are on the crystal's structure and ground state.", "r²SCAN+U can choose the wrong magnetic order, or give one to a crystal that really has none.", "With a U, an order of the d orbitals can distort a crystal far more than it really does."], "caution": "The crystal's structure or ground state is in some doubt; see the notes after the results.", "values": {"band_gap_eV": 4.67, "gap_type": "indirect, but nearly direct", "valence_top_at": "zone-boundary point k = (0.5, 0.5, 0)", "conduction_bottom_at": "zone-boundary point k = (0.5, 0, 0.5)", "least_direct_gap_eV": 4.68, "least_direct_gap_at": "zone-boundary point k = (0.5, 0, 0.5)", "sizes_of_the_largest_moments_within_atomic_spheres_μB": {"Co": 2.64}}, "structure": {"cell": {"a": 9.615, "c": 7.966}, "sites": [["Sr", "3a", 0, 0, 0], ["Co", "9b", 0.0016, 0.5451, 0.0021], ["C", "3a", 0, 0, 0.5004], ["C", "9b", 0.0005, 0.4533, 0.502], ["O", "9b", 0.0017, 0.589, 0.5048], ["O", "9b", 0.0098, 0.21, 0.1881], ["O", "9b", 0.1329, 0.4552, 0.4801], ["O", "9b", 0.1359, 0.1321, 0.5001]], "relaxed_in": "r²SCAN+U (U = 2.3 eV on Co)", "starting_structure": "a calculated one from the Alexandria database"}, "ground_state": {"method": "r²SCAN+U", "program": "dft", "energy_above_hull_meV_per_atom": 34, "band_gap_eV": 3.46, "magnetic_order": "ferrimagnetic", "kind_of_order_is_decided_in_this_method": false}, "notes_on_the_results": {"notes": ["Both edges belong to the minority spin.", "The remaining notes are on the crystal's structure and ground state.", "The crystal's structure is within 0.1 Å of space group R32.", "The crystal's relaxation began in space group R32 with 20 atoms in the primitive cell, and didn't keep that symmetry.", "The magnetic order is undecided, since the lowest states are too close to rank with confidence.", "The gap depends on the order: in r²SCAN+U and on the same k-points, another state, with opposed spins and no net moment, has a gap that is 0.12 eV wider."]}, "run_times": {"this_property": ["HSE06 single point with band energies (20 atoms, 3×3×3 k-mesh, bands at 8 k-points, spin-polarised): 73 s on 16 vCPUs (AMD EPYC)."]}}